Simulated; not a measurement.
{"formula": "Ce8TiS17", "space_group": "C2/m", "property": "electric field gradients and quadrupole couplings", "method": {"name": "r²SCAN", "program": "dft", "known_error": "In our tests on 74 crystals, none a known magnet or with a U, 83 quadrupole couplings lay typically 10% from the measured ones, but small ones can be far off, and in four salts with nearly degenerate d orbitals Fe's Mössbauer splittings were mostly 1.6 to 3 times too large."}, "notes": ["The gradients are for atoms at rest. Vzz is the tensor's principal value of largest size. A coupling is the size of eQVzz/h, for the isotope's tabulated quadrupole moment Q (Stone, IAEA, INDC(NDS)-0833, 2021). A site's number counts its element's sites in the structure's order.", "Spin–orbit coupling is left out, which can move the gradients at and beside Ce. In our tests it moved some heavy elements' by next to nothing, and Bi's in Bi₂Se₃ by over half.", "The remaining notes are on the crystal's structure and ground state.", "r²SCAN leaves the 4f electron of trivalent Ce at the Fermi level, which can make an insulator a metal. A partly filled 4f shell has several states in r²SCAN, and a calculation can end in one that is up to 0.1 eV per atom above the lowest.", "Beside the open 4f shell of trivalent Ce, Eu or Yb, the gap in r²SCAN usually opens at the 4f levels, and was 4 to 8 times too narrow in our tests on five oxides.", "r²SCAN can choose the wrong magnetic order, or give one to a crystal that really has none."], "caution": "Some of these results are doubtful; see the notes after them.", "structure": {"cell": {"a": 13.394, "b": 8.578, "c": 10.578, "beta": 100.67}, "sites": [["Ce", "4i", 0.2067, 0, 0.4583], ["Ce", "4i", 0.3167, 0, 0.9776], ["Ce", "8j", 0.0584, 0.2464, 0.7037], ["Ti", "2a", 0, 0, 0], ["S", "2c", 0, 0, 0.5], ["S", "4i", 0.0596, 0, 0.2256], ["S", "4i", 0.2074, 0, 0.7206], ["S", "4i", 0.3021, 0, 0.2459], ["S", "4i", 0.4803, 0, 0.8305], ["S", "8j", 0.1274, 0.3022, 0.4669], ["S", "8j", 0.1288, 0.1897, 0.9714]], "relaxed_in": "r²SCAN", "starting_structure": "a guess, made by putting other elements into another crystal's structure, and relaxing or resizing it with learned potentials"}, "values": {"sites": {"Ce1": {"Vzz_1e21_V_per_m2": null}, "Ce2": {"Vzz_1e21_V_per_m2": null}, "Ce3": {"Vzz_1e21_V_per_m2": null}, "Ti": {"Vzz_1e21_V_per_m2": -1.79, "asymmetry": 0.58, "Vzz_axis": "at 23° to its shortest bond (to S)", "isotope": "49Ti", "quadrupole_coupling_size_MHz": 10.7, "highest_NQR_line_MHz": 2.21}, "S1": {"Vzz_1e21_V_per_m2": -0.59, "asymmetry": 0.48, "isotope": "33S", "quadrupole_coupling_size_MHz": 0.991, "highest_NQR_line_MHz": 0.514}, "S2": {"Vzz_1e21_V_per_m2": 0.58, "asymmetry": 0.49, "isotope": "33S", "quadrupole_coupling_size_MHz": 0.97, "highest_NQR_line_MHz": 0.504}, "S3": {"Vzz_1e21_V_per_m2": 0.88, "asymmetry": 0.63, "isotope": "33S", "quadrupole_coupling_size_MHz": 1.48, "highest_NQR_line_MHz": 0.791}, "S4": {"Vzz_1e21_V_per_m2": 0.58, "asymmetry": 0.76, "isotope": "33S", "quadrupole_coupling_size_MHz": 0.973, "highest_NQR_line_MHz": 0.531}, "S5": {"Vzz_1e21_V_per_m2": -1.19, "asymmetry": 0.56, "isotope": "33S", "quadrupole_coupling_size_MHz": 1.99, "highest_NQR_line_MHz": 1.05}, "S6": {"Vzz_1e21_V_per_m2": -0.44, "asymmetry": 0.68, "isotope": "33S", "quadrupole_coupling_size_MHz": 0.731, "highest_NQR_line_MHz": 0.393}, "S7": {"Vzz_1e21_V_per_m2": -1.74, "asymmetry": 0.85, "isotope": "33S", "quadrupole_coupling_size_MHz": 2.92, "highest_NQR_line_MHz": 1.62}}}, "ground_state": {"method": "r²SCAN", "program": "dft", "energy_above_hull_meV_per_atom": 13, "magnetic_order": "antiferromagnetic"}, "notes_on_the_results": {"notes": ["In 10²¹ V/m², Vzz comes out as +2.76 (asymmetry 0.93) at Ce1, +4.79 (asymmetry 0.63) at Ce2 and −6.13 (asymmetry 0.85) at Ce3. That isn't given as a value, since the f shell may be partly filled, and this calculation can't be relied on for which of its orbitals are filled.", "The gradients are those of the magnetic state, whose order, uneven filling of the orbitals or slight distortion can give a site a gradient or an asymmetry that the structure's symmetry forbids. Where it makes a site's atoms differ, the largest is given. Vzz runs from −6.13 to −4.11 at Ce3, from −0.44 to +0.33 at S6 and from −1.74 to −1.41 at S7. An NQR line leaves out the hyperfine field of that order, which would split it.", "Where the asymmetry is near 1, Vzz's sign and axis say little.", "The remaining notes are on the crystal's structure and ground state.", "In its magnetic order, a distortion shifts atoms by up to 0.03 Å, which is averaged out in the structure that is given."]}, "run_times": {"this_property": ["r²SCAN single point with electric field gradients (26 atoms, 72 k-points, spin-polarised): 47 min on 16 vCPUs (Intel Xeon)."]}}